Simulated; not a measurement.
{"formula": "KH3F4", "space_group": "R-3c", "property": "relaxed structure and formation energy", "method": {"name": "r²SCAN", "program": "dft", "known_error": "On oxides and halides in our tests, it missed measured formation enthalpies by 0.07 eV per atom and volumes by 1% on average. Its competing phases and elements may have used one too. Put on one zero, their energies agreed within 0.13 meV per atom in nine of ten, but about one magnetic run in fifty ended in another state."}, "notes": ["The hull is built from a list of measured and predicted phases of these elements, in the same method. Most of those were relaxed by a learned potential and then loosely by DFT, which in a few left the potential's cell as it was.", "The formation energy leaves out zero-point energy, which matters with so much hydrogen.", "A label such as F1 counts that element's sites, in the structure's order.", "The formation energy is relative to bcc K, H₂ molecules and F₂ molecules.", "Our list of phases has no other structure of this formula, so none was compared.", "The gap of a halide in r²SCAN is typically 25 to 35% too narrow, by our tests."], "structure": {"cell": {"a": 7.437, "c": 11.509}, "sites": [["K", "6b", 0, 0, 0], ["H", "18e", 0.1909, 0, 0.25], ["F", "6a", 0, 0, 0.25], ["F", "18e", 0.3226, 0, 0.25]], "relaxed_in": "r²SCAN", "before_relaxation": {"source": "a measured one from the Crystallography Open Database", "space_group": "R-3c", "cell": {"a": 7.458, "c": 11.818}, "sites": [["K", "6b", 0, 0, 0], ["H", "18e", 0.218, 0, 0.25], ["F", "6a", 0, 0, 0.25], ["F", "18e", 0.322, 0, 0.25]]}}, "values": {"formation_energy_eV_per_atom": -2.083, "energy_above_hull_meV_per_atom": 0, "cohesive_energy_eV_per_atom": 3.5, "band_gap_eV": 8.53, "gap_is_direct": true, "least_direct_gap_eV": 8.53, "density_g_per_cm3": 2.13, "volume_Å3_per_atom": 11.49, "magnetic_order": "none", "dimensions_of_bonding": 3, "is_polar": false, "nearest_neighbours_Å": {"H–F": 0.98, "K–F": 2.7}, "neighbours": {"K": "8 F (6 at 2.70 and 2 at 2.88 Å) [KF₈ cube]", "H": "1 F at 0.98 Å, facing 1 F at 1.42 Å (F–H···F 180°)", "F1": "3 H at 1.42 Å (bonded to other atoms) and 2 K at 2.88 Å (K–F–K 180°)", "F2": "1 H at 0.98 Å and 2 K at 2.70 Å (K–F–K 121°)"}, "lowest_mixture_of_other_formulas": [{"formula": "K2(HF)4(HF2)F", "space_group": "P2_1/c", "share_of_atoms": 0.583, "formation_energy_eV_per_atom": -2.137, "structure_is_from": "the Materials Project"}, {"formula": "KH4F5", "space_group": "I4_1/a", "share_of_atoms": 0.417, "formation_energy_eV_per_atom": -2.003, "structure_is_from": "the Materials Project"}], "energy_above_that_mixture_meV_per_atom": -2}, "measured": ["Measured at an unlisted temperature: a = 7.458 Å and c = 11.818 Å (Mootz and Boenigk, Journal of the American Chemical Society 108, 6634, 1986; COD 4124451). The relaxed volume is 3.2% smaller. In the measured cell, the relaxed fractional coordinates put every atom but H within 0.01 Å of its measured place, and every H within 0.21 Å. A measured place of H is often rough, above all where it was found with X-rays, which hardly see H and put it too near the atom that it is bonded to.", "The measured enthalpy of formation is −2.043 eV per atom, at 298 K, from a table of recommended values, taken here to be of the form with space group R-3c (assessed by Wagman et al., NBS Technical Note 270-8, 1981).", "A measured enthalpy of formation is usually for about 298 K, and from the elements in their standard states. It includes zero-point motion and the heat that the compound and its elements take up from 0 K, which a calculated formation energy leaves out.", "Measured: formation enthalpy -1577 kJ/mol (298.15 K, National Bureau of Standards evaluated thermochemical data).", "Measured: volume 11.86 Å³/atom (diffraction)."], "notes_on_the_results": {"notes": ["DFT reaches this structure both by itself and after a learned potential has taken the relaxation's first steps. No distortion of lower symmetry was looked for, except any that an order of spins or orbitals brings, so the crystal may be unstable against one.", "The relaxed crystal is itself among the listed phases, one from the Materials Project, and the Materials Project or the COD lists a sample in its space group.", "No moments survive from a start with parallel spins.", "The band gap is direct, at Γ."]}, "run_times": {"relaxation_and_ground_state": ["r²SCAN single point, 3 runs (16 atoms): from 7 s (50 k-points, spin-polarised) to 7 s (200 k-points) on 4 vCPUs (AMD EPYC), summing to 21 s.", "r²SCAN relaxation, 2 runs (16 atoms, 50 k-points): 8 s (4 steps) and 10 s (8 steps) on 4 vCPUs (AMD EPYC).", "r²SCAN single point with band energies, 2 runs (16 atoms, 50 k-points): 5 s (bands at 3 k-points) and 7 s (bands at 60 k-points) on 4 vCPUs (AMD EPYC).", "Together these used 3.4 vCPU-minutes."]}}